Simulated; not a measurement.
{"formula": "CdSiP2", "space_group": "I-42d", "property": "relaxed structure and ground state", "method": {"name": "RPBE", "program": "dft", "in_general": "The crystal is relaxed with density functional theory in a plane-wave PAW code, using RPBE, a GGA functional, with spin. DFT starts from a learned potential's guess (PET-MAD or PET-OMat) where that lies near the starting structure, and from the starting structure too where the guess goes far. A few collinear magnetic orders are tried wherever a moment survives, and the relaxation keeps the starting symmetry unless such an order lowers it. All this is at 0 K, for perfectly ordered crystals, without zero-point energy, spin–orbit coupling, a Hubbard U or long-range dispersion forces."}, "values": {"volume_Å3_per_atom": 22.25, "density_g_per_cm3": 3.78, "formation_energy_eV_per_atom": -0.217, "band_gap_eV": 1.55, "least_direct_gap_eV": 1.55, "magnetic_order": "none"}, "structure": {"cell": {"a": 5.784, "c": 10.64}, "sites": [["Cd", "4a", 0, 0, 0], ["Si", "4b", 0, 0, 0.5], ["P", "8d", 0.2974, 0.25, 0.125]], "relaxed_in": "RPBE", "starting_structure": "a calculated one from the Open Quantum Materials Database", "before_relaxation": {"space_group": "I-42d", "cell": {"a": 5.714, "c": 10.494}, "sites": [["Cd", "4a", 0, 0, 0], ["Si", "4b", 0, 0, 0.5], ["P", "8d", 0.296, 0.25, 0.125]]}}, "notes_on_the_results": {"notes": ["Relaxed CdSiP₂: space group I-42d, 8 atoms in the primitive cell, 22.25 Å³ per atom, 3.78 g/cm³", "Neighbours: Cd has 4 P at 2.61 Å [CdP₄ tetrahedron, angles 105 to 119°]. Si has 4 P at 2.29 Å [SiP₄ tetrahedron]. P has 2 Si at 2.29 Å (118° apart) and 2 Cd at 2.61 Å. The shortest Cd–Cd distance is 3.93 Å, Cd–Si 3.93 Å and Si–Si 3.93 Å.", "Formation energy: −0.217 eV per atom, from hcp Cd (space group P6_3/mmc), Si (space group Fd-3m) and black P (space group Cmce; measured enthalpies start from red P or else from white P, which lies higher).", "Magnetism: no moments survive from a start with parallel spins.", "Band gap (RPBE): 1.55 eV, direct, at Γ."]}, "run_times": {"this_calculation": ["RPBE single point, 2 runs (8 atoms): 4 s (245 k-points) and 11 s (75 k-points, spin-polarised) on 4 vCPUs.", "RPBE relaxation (8 atoms, 75 k-points, 5 steps): 16 s on 4 vCPUs (Intel Xeon).", "RPBE single point with band energies, 2 runs (8 atoms, 75 k-points): 5 s (bands at 38 k-points) and 5 s (bands at 11 k-points) on 4 vCPUs.", "Together these used 2.7 vCPU-minutes."]}}